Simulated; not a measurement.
{"formula": "Sr2PdSi2", "space_group": "C2/m", "property": "electric field gradients and quadrupole couplings", "method": {"name": "r²SCAN", "program": "our DFT code", "known_error": "In our tests on 74 crystals, 83 quadrupole couplings of various elements lay typically 10% from the measured ones, and within 25% four times in five, though small ones can be far off."}, "notes": ["The gradients are for atoms at rest. Vzz is the tensor's principal value of largest size. A coupling is the size of eQVzz/h, for the isotope's tabulated quadrupole moment Q (Stone, IAEA, INDC(NDS)-0833, 2021). A site's number counts its element's sites in the structure's order.", "The gradient at Pd is what is left of large parts that cancel. In our repeats of gradients over 0.3 × 10²¹ V/m² that passed our other checks, our DFT code's and VASP's sizes differed by over a quarter at 3 of 36 sites of Pd and 12 of 55 of Pt."], "caution": "Some of these results are doubtful; see the notes after them.", "structure": {"cell": {"a": 11.496, "b": 4.389, "c": 12.032, "beta": 124.31}, "sites": [["Sr", "4i", 0.064, 0, 0.3484], ["Sr", "4i", 0.2075, 0, 0.1019], ["Pd", "4i", 0.2388, 0, 0.6816], ["Si", "4i", 0.3801, 0, 0.4177], ["Si", "4i", 0.5131, 0, 0.1073]], "relaxed_in": "r²SCAN", "starting_structure": "a guess, made by putting other elements into a known structure and scaling its cell"}, "values": {"sites": {"Sr1": {"Vzz_1e21_V_per_m2": -4.17, "asymmetry": 0.01, "isotope": "87Sr", "quadrupole_coupling_size_MHz": 30.8, "highest_NQR_line_MHz": 5.13}, "Sr2": {"Vzz_1e21_V_per_m2": -2.2, "asymmetry": 0.72, "isotope": "87Sr", "quadrupole_coupling_size_MHz": 16.2, "highest_NQR_line_MHz": 2.59}, "Pd": {"Vzz_1e21_V_per_m2": 14.2, "asymmetry": 0.05, "Vzz_axis": "at 89° to its shortest bond (to Si)", "isotope": "105Pd", "quadrupole_coupling_size_MHz": 226, "highest_NQR_line_MHz": 67.7}, "Si1": {"Vzz_1e21_V_per_m2": 2.42, "asymmetry": 0.36}, "Si2": {"Vzz_1e21_V_per_m2": -1.0, "asymmetry": 0.89}}}, "ground_state": {"method": "r²SCAN", "program": "our DFT code", "energy_above_hull_meV_per_atom": 66, "magnetic_order": "none"}, "notes_on_the_results": {"notes": ["By Löwdin's projections, Pd's d orbitals hold 9.33 electrons, and dxy + dx²−y² − (dxz + dyz)/2 − dz² is −0.12, with z along the axis of Vzz. These counts move charge from anions to cations, so they compare only between sites with like neighbours, and to about 0.03 electron. A positive imbalance makes Vzz more positive, but uneven p orbitals, which aren't counted, often outweigh it.", "At Sr1, Sr2, Si1 and Si2, a coarser mesh of k-points may change the gradient by up to a quarter, or by 0.04 × 10²¹ V/m² where it is small.", "Where the asymmetry is near 1, Vzz's sign and axis say little.", "The remaining notes are on the crystal's structure and ground state.", "The crystal's relaxation moved far from the starting structure."]}, "run_times": {"this_property": ["Our DFT code, r²SCAN single point with electric field gradients, 2 runs (10 atoms): 16 s (864 k-points) and 36 s (1,920 k-points) on 16 vCPUs (AMD EPYC).", "Our DFT code, r²SCAN single point (10 atoms, 384 k-points): 13 s on 16 vCPUs (AMD EPYC).", "Together these used 17 vCPU-minutes."]}}